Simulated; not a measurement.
{"step": "Si–H + HF → Si–F + H₂", "site": "a dangling bond on Si, backed by three Si", "place": "1.0 Å into the Si from interface 2, Si(001) under Si₂N₂O", "stack": "Si₂N₂O on Si(001)", "series": ["a molecule that takes the H off one passivated site (at H120, a dangling bond on Si, backed by three Si) in a stack of Si₂N₂O on Si(001), by the molecule", "the step X–H + HF → X–F + H₂ (X is the site's own atom), at the dangling bonds in a stack of Si₂N₂O on Si(001)"], "model": "The clean cell has 244 atoms and is 11.5 × 11.5 Å in the plane. It repeats 18 Å of Si and 10 Å of amorphous Si₂N₂O, with no vacuum. In the plane the Si has r²SCAN's lattice constant (a = 5.444 Å). The film is one small, fully bonded network of about 2.9 g/cm³, which stands in for the glass. The channel's atoms with one, two and three bonds to O or N number 2, 6 and 1 at interface 1, and 2, 6 and 1 at interface 2. The cell is one of 48 networks that were annealed by switching bonds under a model of springs, with eight H atoms on chosen sorts of site. The learned potential PET-MAD relaxed the lowest, and r²SCAN chose among eight for a low energy, a clean gap, a small field in the channel and a usual density. The first choice broke bonds as it aged, and this is a later one. The cell was aged until 47 anneals and pushes with PET-MAD proposed nothing that r²SCAN put 0.01 eV lower. r²SCAN then relaxed its atoms and its period. A real interface has many local structures, and this is only one.", "method": "Plane-wave PAW DFT in our DFT code, with waves that fade out about a cutoff of 510 eV and end at 561, the one k-point (¼, ¼, ¼) and 0.01 eV of Gaussian smearing. A model of springs sketched routes for this step, with its possible partners and the sides from which they meet. PET-MAD and another learned potential followed those, and proposed 2 routes. The meta-GGA r²SCAN took a single point at each one's top, and relaxed the ends of each, with all atoms free in a fixed lattice. It ran a climbing-image nudged elastic band of five inner images on 1 of them. The screened hybrid HSE06 then relaxed that route's ends and band again. The values in the double range-separated hybrid HISS are single points on HSE06's structures. The values in r²SCAN+rVV10 and the GGA RPBE are single points on r²SCAN's structures. The periodic images of each stage's fitted dipole are removed by this study's own model of layered dielectrics. Every functional's start, top and end were solved with a search for lower electronic states. This is one step at one site of one model, and another mechanism can be lower. The energies have no vibrations, tunnelling or temperature.", "known_errors": "Against 10 measured activation energies of H₂'s reaction with dangling bonds and of the H's loss, with zero-point terms, HSE06 was 0.35 eV off on average (16% of their size). That missed our marks, but beat predicting no change between like cases. The others' mean misses were: HISS 0.36 eV (17%), r²SCAN 0.39 eV (18%). At the Si and Ge of a channel, its barriers counted from H₂ in the gas were on average 0.33 eV too low (21%), and its energies to free an H atom 0.48 eV too high (18%). Some of the measured barriers count from H₂ dissolved in the oxide, which could move that first error by 0.1 eV (6%) either way. Those are all in Si, SiGe, SiC or SiO₂, and no other material's, passivant's or step's energy was checked. In 162 cases drawn at random, a wider search from another seed found a top over 0.1 eV lower in r²SCAN for 11, by up to 1.05 eV (65% of its barrier). In 124 cases, VASP's r²SCAN barrier on the same structures differed by 0.01 eV on average (0.9%). A site alone was relaxed once from the clean stack's structure, with no search for lower forms. ", "notes": ["In HSE06 and r²SCAN the step between the relaxed ends differs from its name, as O244–H247 also breaks."], "conventions": "The reaction energy is the end's less the start's. Each is this route's own local minimum, with the reactants or the products side by side, and their lowest form can lie well under it. Atoms keep their numbers in the clean stack, but for added ones and the site's own H, which follow those, and z runs across the layers. Each near atom is given in one periodic image, so a bond may cross the cell's edge. An IAO charge is an atom's charge in our DFT code's intrinsic atomic orbitals.", "bonds_in_HSE06": {"broken": ["Si8–H245", "O244–H247", "F246–H247"], "formed": ["Si8–F246", "H245–H247"]}, "barrier_eV": {"HSE06": 1.62, "HISS": 1.73, "r²SCAN": 1.55, "r²SCAN+rVV10": 1.55, "RPBE": 1.44}, "reverse_barrier_eV": {"HSE06": 2.1, "HISS": 2.26, "r²SCAN": 2.1, "r²SCAN+rVV10": 2.09, "RPBE": 1.96}, "reaction_energy_eV": {"HSE06": -0.48, "HISS": -0.54, "r²SCAN": -0.56, "r²SCAN+rVV10": -0.54, "RPBE": -0.53}, "eV over the neutral passivated site alone and HF in the gas": {"start": {"HSE06": 0.65, "HISS": 0.64, "r²SCAN": 0.46, "r²SCAN+rVV10": 0.28, "RPBE": 1.08}, "top": {"HSE06": 2.26, "HISS": 2.36, "r²SCAN": 2.0, "r²SCAN+rVV10": 1.83, "RPBE": 2.52}, "end": {"HSE06": 0.16, "HISS": 0.1, "r²SCAN": -0.1, "r²SCAN+rVV10": -0.26, "RPBE": 0.56}}, "eV over the neutral passivated site alone and H₂ in the gas": {"start": {"HSE06": 1.28, "HISS": 1.31, "r²SCAN": 1.31, "r²SCAN+rVV10": 1.19, "RPBE": 1.62}, "top": {"HSE06": 2.89, "HISS": 3.04, "r²SCAN": 2.86, "r²SCAN+rVV10": 2.74, "RPBE": 3.06}, "end": {"HSE06": 0.79, "HISS": 0.78, "r²SCAN": 0.76, "r²SCAN+rVV10": 0.65, "RPBE": 1.1}}, "reaction_energy_between_the_separated_parts_eV": {"HSE06": -0.63, "HISS": -0.67, "r²SCAN": -0.86, "r²SCAN+rVV10": -0.91, "RPBE": -0.54}, "agreement_of_the_functionals": {"spread_of_the_barrier": "0.29 eV, or 18% of HSE06's barrier", "all_give_the_reaction_energy_one_sign": true}, "paths": {"HSE06": {"distance_along_it_angstrom": [0.0, 1.15, 2.36, 3.85, 5.11, 6.22, 6.94], "uncorrected_energy_eV": [0.0, 0.26, 0.46, 0.93, 1.62, -0.34, -0.48], "lengths_angstrom": {"Si8–H245": [1.47, 1.51, 1.49, 1.5, 1.64, 2.28, 2.36], "Si8–F246": [2.59, 2.83, 2.95, 2.83, 2.04, 1.62, 1.61], "O244–H247": [1.38, 2.27, 2.23, 2.04, 2.08, 2.1, 2.13], "H245–H247": [2.04, 1.27, 1.23, 1.24, 1.15, 0.75, 0.75], "F246–H247": [0.99, 0.97, 0.96, 0.95, 1.04, 1.92, 2.15]}}, "r²SCAN": {"distance_along_it_angstrom": [0.0, 1.17, 2.37, 3.64, 4.76, 6.36, 6.49], "uncorrected_energy_eV": [0.0, 0.23, 0.47, 0.9, 1.55, -0.55, -0.56], "lengths_angstrom": {"Si8–H245": [1.47, 1.47, 1.48, 1.5, 1.64, 2.37, 2.36], "Si8–F246": [2.59, 2.73, 2.95, 2.85, 2.11, 1.62, 1.62], "O244–H247": [1.37, 1.44, 2.2, 2.1, 2.11, 2.13, 2.1], "H245–H247": [2.04, 1.88, 1.2, 1.19, 1.08, 0.74, 0.74], "F246–H247": [1.0, 0.98, 0.96, 0.97, 1.08, 2.1, 2.14]}}}, "hydrogen's_vibrations_in_r²SCAN": {"moving_atoms_with_all_others_held": ["H245", "H247"], "harmonic_modes_per_cm": {"start": [655, 853, 907, 1141, 2233, 2411], "top": [140, 556, 1015, 1229, 1670, 1891], "end": [318, 380, 494, 605, 811, 4326]}, "note": "The top's unstable mode needs atoms that are held here, so it isn't among these, and the top's zero-point term keeps a mode too many.", "zero_point_energy_to_add_eV": {"barrier": {"H": -0.105, "D": -0.075}, "reverse_barrier": {"H": -0.027, "D": -0.019}, "reaction_energy": {"H": -0.078, "D": -0.056}}}, "rates": {"about": "Estimates as (kT/h) exp(−barrier/kT), with any zero-point term above, and with no entropy or tunnelling. They are for atoms that already lie as at that end, so the supply of a reactant isn't in them. A barrier under 0.15 eV has none, nor has a path with no top between its ends, or an end that is held or that lies over a dip. The isotope ratio is from the harmonic partition functions of the modes above. An error of 0.1 eV is a factor of 18 at 125 °C, and of 6 at 400 °C.", "forward at 125 °C": {"log10_per_second": {"HSE06": -6.3, "HISS": -7.7, "r²SCAN": -5.4, "r²SCAN+rVV10": -5.4, "RPBE": -4.0}, "spread_in_decades": 3.7, "rate_over_that_with_D_for_every_moving_H": 2.0}, "forward at 400 °C": {"log10_per_second": {"HSE06": 1.8, "HISS": 1.0, "r²SCAN": 2.3, "r²SCAN+rVV10": 2.3, "RPBE": 3.2}, "spread_in_decades": 2.2, "rate_over_that_with_D_for_every_moving_H": 1.4}, "reverse at 125 °C": {"log10_per_second": {"HSE06": -13.3, "HISS": -15.3, "r²SCAN": -13.3, "r²SCAN+rVV10": -13.2, "RPBE": -11.5}, "spread_in_decades": 3.8, "rate_over_that_with_D_for_every_moving_H": 1.6}, "reverse at 400 °C": {"log10_per_second": {"HSE06": -2.4, "HISS": -3.6, "r²SCAN": -2.4, "r²SCAN+rVV10": -2.3, "RPBE": -1.3}, "spread_in_decades": 2.3, "rate_over_that_with_D_for_every_moving_H": 1.5}}, "electrons_in_HSE06": {"gap of Si, eV": 1.13, "start": {"iao_charges": {"H245": -0.11, "F246": -0.49, "H247": 0.43, "Si8": 0.15}}, "top": {"iao_charges": {"H245": -0.18, "F246": -0.46, "H247": 0.38, "Si8": 0.33}}, "end": {"iao_charges": {"H245": -0.04, "F246": -0.53, "H247": 0.07, "Si8": 0.59}}}, "ends_in_HSE06": {"start": [{"atom": "H245", "bonds_angstrom": {"Si8": 1.475}}, {"atom": "F246", "bonds_angstrom": {"H247": 0.989}}, {"atom": "H247", "bonds_angstrom": {"F246": 0.989, "O244": 1.384}, "bond_angles_degrees": [170.9]}, {"atom": "Si8", "bonds_angstrom": {"H245": 1.475, "Si16": 2.333, "Si17": 2.383, "Si2": 2.466}, "bond_angles_degrees": [100.6, 109.0, 109.9, 110.6, 112.4, 114.2]}], "end": [{"atom": "H245", "bonds_angstrom": {"H247": 0.745}}, {"atom": "F246", "bonds_angstrom": {"Si8": 1.614}}, {"atom": "H247", "bonds_angstrom": {"H245": 0.745}}, {"atom": "Si8", "bonds_angstrom": {"F246": 1.614, "Si16": 2.337, "Si17": 2.382, "Si2": 2.471}, "bond_angles_degrees": [101.9, 105.0, 110.5, 111.3, 113.3, 114.6]}]}, "near_atoms_in_HSE06_angstrom": {"start": {"H247": [-0.3, -0.77, -0.5], "F246": [0.65, -0.77, -0.22], "H245": [-0.68, 0.93, 0.55], "Si8": [-0.07, 0.61, 1.85], "O244": [-1.55, -0.86, -1.09], "Si208": [-2.78, 0.19, -0.72], "Si192": [2.62, -0.65, -1.45], "N152": [2.02, -2.26, -1.65], "Si2": [2.39, 0.46, 1.64], "N144": [3.09, 0.06, 0.08], "Si205": [-1.25, -1.65, -2.53], "O226": [-2.36, 1.65, -1.23], "N160": [1.98, 0.58, -2.48], "O240": [-3.18, 0.17, 0.83], "O242": [-0.02, 2.93, -1.03], "Si17": [-0.88, -1.4, 2.84], "N149": [0.08, -1.08, -3.35], "Si181": [-1.22, 2.5, -2.05], "N130": [0.37, -3.55, 0.36], "Si194": [1.95, -3.21, -0.06], "Si16": [-0.74, 2.45, 3.11], "Si202": [0.86, -2.51, -2.98], "Si7": [-0.97, -3.37, 1.47], "N163": [-0.57, -3.21, -2.29]}, "top, those over 0.1 Å from the start": {"H247": [0.0, 0.0, 0.0], "F246": [-0.16, 1.03, 0.04], "H245": [0.26, -0.87, 0.71], "Si8": [0.13, 0.24, 1.9], "N152": [1.8, -2.03, -1.45], "Si2": [2.52, 0.41, 1.73], "O242": [-0.04, 3.07, -1.15], "Si17": [-0.87, -1.58, 3.0], "Si16": [-0.74, 2.27, 2.91], "Si202": [0.87, -2.43, -2.88]}, "end, those over 0.1 Å from the start": {"H247": [0.31, -0.98, -0.1], "F246": [-0.58, 0.9, 0.43], "H245": [0.82, -1.07, 0.44], "N152": [1.94, -2.19, -1.58]}}, "in_a_second_code_eV": {"about": "r²SCAN single points on the same structures, over the start and uncorrected.", "VASP 6.6.1": {"top": 1.55, "end": -0.54}, "our DFT code": {"top": 1.55, "end": -0.56}}, "run_times": ["r²SCAN relaxation in our DFT code (244 atoms): 43 s on 16 vCPUs (AMD EPYC).", "r²SCAN single point with a search for lower states in our DFT code, 5 runs (244 to 246 atoms): 87 to 245 s each on 16 vCPUs (AMD EPYC, Intel Xeon).", "searches for saddles and their ends with a learned potential, and not DFT (246 atoms): 12 s on one shared H100.", "r²SCAN single point in our DFT code, 2 runs (246 atoms): 46 to 47 s each on 16 vCPUs (Intel Xeon, Intel Xeon 6975P-C).", "r²SCAN relaxation of a reaction's end in our DFT code, 5 runs (244 to 246 atoms): 61 to 161 s each on 16 vCPUs (AMD EPYC, Intel Xeon, Intel Xeon Platinum 8488C).", "search of the reaction's routes with the learned potential PET-MAD (246 atoms): 1,002 s on 16 vCPUs (AMD EPYC).", "r²SCAN elastic band in our DFT code (246 atoms): 726 s on 16 vCPUs (AMD EPYC 9R45).", "HSE06 relaxation in our DFT code (244 atoms): 251 s on 16 vCPUs (AMD EPYC).", "HSE06 single point with a search for lower states in our DFT code (244 atoms): 364 s on 32 vCPUs (AMD EPYC).", "HSE06 relaxation of a reaction's end in our DFT code, 3 runs (244 to 246 atoms): 15 s each on one H100.", "HSE06 elastic band in our DFT code (246 atoms): 107 s on one H100.", "HSE06 single point with a search for lower states in our DFT code, 4 runs (244 to 246 atoms): 30 to 35 s each on one H100.", "HISS single point with a search for lower states in our DFT code, 4 runs (244 to 246 atoms): 45 to 74 s each on one H100.", "HISS single point with a search for lower states in our DFT code (244 atoms): 365 s on 32 vCPUs (AMD EPYC).", "RPBE single point with a search for lower states in our DFT code, 5 runs (244 to 246 atoms): 56 to 286 s each on 16 vCPUs (AMD EPYC, Intel Xeon).", "r²SCAN+rVV10 single point with a search for lower states in our DFT code, 5 runs (244 to 246 atoms): 99 to 318 s each on 16 vCPUs (AMD EPYC, Intel Xeon).", "r²SCAN displacements of hydrogen in our DFT code, 3 runs (246 atoms): 423 to 549 s each on 16 vCPUs (AMD EPYC 9755, Intel Xeon)."]}